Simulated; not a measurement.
{"formula": "C4H16Cl6N2Ti", "space_group": "Pnnm", "property": "effective masses", "method": {"name": "r²SCAN+rVV10 without spin–orbit coupling or phonons, as the bare bands' conductivity masses, averaged over each edge's carriers at 300 K", "program": "The DFT code and BoltzTraP2 26.3.1"}, "notes": ["A carrier's mass is the harmonic mean over directions.", "The distance to the next band is the least at one k-point, among the states within 0.1 eV of the edge.", "Values are capped at 50 mₑ. A heavier mass is only rough, and the interpolation's noise can make it far too light.", "The remaining notes are on the crystal's structure and ground state.", "In a crystal of molecules, the gap in r²SCAN+rVV10 was typically 35 to 45% narrower than by G₀W₀ in our tests."], "values": {"electron_mass_mₑ": 9.8, "electron_masses_by_direction_mₑ": {"along c": 3.5, "along a": "over 50", "along b": "over 50"}, "electron_density_of_states_mass_mₑ": 15, "effective_density_of_conduction_states_at_300_K_per_cm3": 1.5e+21, "conduction_bottom_at": "Γ", "distance_to_the_next_conduction_band_eV": 0.0, "hole_mass_mₑ": 3.5, "hole_masses_by_direction_mₑ": {"along c": 1.2, "along a": 32, "along b": "over 50"}, "hole_density_of_states_mass_mₑ": 6.4, "effective_density_of_valence_states_at_300_K_per_cm3": 4.1e+20, "valence_top_at": "Γ", "distance_to_the_next_valence_band_eV": 0.0}, "structure": {"cell": {"a": 7.136, "b": 14.124, "c": 6.953}, "sites": [["N", "4g", 0.3215, 0.3654, 0], ["H", "4g", 0.0555, 0.4291, 0], ["H", "4g", 0.4339, 0.7168, 0], ["H", "8h", 0.0715, 0.32, 0.1283], ["H", "8h", 0.1284, 0.7333, 0.3725], ["H", "8h", 0.136, 0.9039, 0.3824], ["Ti", "2a", 0, 0, 0], ["C", "4g", 0.1144, 0.3583, 0], ["C", "4g", 0.4157, 0.272, 0], ["Cl", "4g", 0.1734, 0.8584, 0], ["Cl", "8h", 0.1973, 0.0618, 0.2397]], "relaxed_in": "r²SCAN+rVV10", "starting_structure": "a measured one from the Crystallography Open Database"}, "ground_state": {"method": "r²SCAN+rVV10", "program": "dft", "energy_above_hull_meV_per_atom": 60, "magnetic_order": "none"}, "notes_on_the_results": {"notes": ["Electrons, whose edge lies at Γ: 3.48 mₑ along c, 59 along a and 570 along b, with a harmonic mean of 9.79. Their density-of-states mass, with all bands and valleys, is 15.3 mₑ. At the edge's own wavevector, the next band lies 0.01 eV higher. Among the states within 0.1 eV of the edge, that vertical distance falls to zero.", "Holes, whose edge lies at Γ: 1.21 mₑ along c, 32.0 along a and 110 along b, with a harmonic mean of 3.46. Their density-of-states mass, with all bands and valleys, is 6.40 mₑ. At the edge's own wavevector, the next band lies 0.02 eV lower. Among the states within 0.1 eV of the edge, that vertical distance falls to zero."], "on_the_method": {"known_error": "We have no test on crystals of molecules or on bands as narrow as its electrons' and holes', whose masses depend strongly on the functional, and whose real carriers often hop as small polarons."}}, "run_times": {"this_property": ["r²SCAN+rVV10 single point with band energies, 5 runs (58 atoms, 18 k-points): from 9 s (bands at 24 k-points) to 1.9 min (bands at 196 k-points) on 16 vCPUs, summing to 5.5 min.", "BoltzTraP2, band interpolation and Boltzmann transport (58 atoms, 14 bands, 307 irreducible k-points): 4 s on 4 vCPUs (Intel Xeon).", "Together these used 88 vCPU-minutes."]}}